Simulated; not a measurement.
{"formula": "La2NiO4", "space_group": "I4/mmm", "property": "shifts of the vibrations at Γ with pressure", "method": {"name": "harmonic modes at Γ, from force constants by displacements in r²SCAN+U, in cells with 2% less and more volume, with the shape and atoms relaxed, in the same magnetic order", "program": "The DFT code, with our own scripts for the modes and their slopes", "known_error": "We haven't tested a magnet's slopes against measurement, but in 14 insulators without moments, half of 62 measured slopes, all under 10 cm⁻¹ per GPa, were met within 0.4."}, "notes": ["A Grüneisen parameter is −d ln ν/d ln V, and a slope is that times the frequency over the bulk modulus, both at zero pressure and 0 K.", "In our tests, two codes' Grüneisen parameters differed by up to 0.15 for lines above 170 cm⁻¹, and mostly by up to 0.4 for those from 90 to 150, and none under 90 was compared. For a line near 90 cm⁻¹ that pressure softens fast, they were −5.9 and −4.4.", "Polar modes are taken at their transverse frequencies.", "The magnetic order lowers the symmetry, and so splits some lines. Their means are given.", "Wavevectors q are in the reciprocal axes of the conventional cell.", "The remaining notes are on the crystal's structure and ground state.", "A measured crystal that otherwise matches it is reported with a distortion to a lower symmetry, which the calculated one lacks.", "A real form can lie above another if it is made at high pressure or temperature. DFT can also misrank two forms, as r²SCAN puts rutile above anatase, and hcp Co above bcc.", "In our tests on oxides of divalent Mn or Ni, the gap in r²SCAN with a U was mostly too narrow, by up to 1.8 eV.", "r²SCAN+U can choose the wrong magnetic order, or give one to a crystal that really has none."], "caution": "Some of these results are doubtful; see the notes after them.", "values": {"highest_mode_slope_cm-1_per_GPa": 8.3, "highest_mode_gruneisen_parameter": 1.97, "least_gruneisen_parameter_of_modes_from_50_cm-1": 0.89, "modes": [{"frequency_cm-1": 69, "symmetry": "Eg", "allowed_in": "Raman", "gruneisen_parameter": 9.2, "slope_cm-1_per_GPa": 4.0, "kinetic_energy_and_motion": "La 93%"}, {"frequency_cm-1": 104, "symmetry": "Eu", "allowed_in": "infrared", "gruneisen_parameter": 6.9, "slope_cm-1_per_GPa": 4.5, "kinetic_energy_and_motion": "O 67%, La 22%"}, {"frequency_cm-1": 148, "symmetry": "A2u", "allowed_in": "infrared", "gruneisen_parameter": 2.6, "slope_cm-1_per_GPa": 2.5, "kinetic_energy_and_motion": "Ni 81%, La 18%"}, {"frequency_cm-1": 210, "symmetry": "Eu", "allowed_in": "infrared", "gruneisen_parameter": 1.55, "slope_cm-1_per_GPa": 2.0, "kinetic_energy_and_motion": "O 50%, Ni 41%"}, {"frequency_cm-1": 226, "symmetry": "Eg", "allowed_in": "Raman", "gruneisen_parameter": 0.89, "slope_cm-1_per_GPa": 1.3, "kinetic_energy_and_motion": "O 93%"}, {"frequency_cm-1": 235, "symmetry": "A1g", "allowed_in": "Raman", "gruneisen_parameter": 1.11, "slope_cm-1_per_GPa": 1.6, "kinetic_energy_and_motion": "La 100%"}, {"frequency_cm-1": 246, "symmetry": "A2u", "allowed_in": "infrared", "gruneisen_parameter": 3.16, "slope_cm-1_per_GPa": 4.9, "kinetic_energy_and_motion": "O 84%"}, {"frequency_cm-1": 258, "symmetry": "B2u", "allowed_in": "neither Raman nor infrared", "gruneisen_parameter": 1.59, "slope_cm-1_per_GPa": 2.6, "kinetic_energy_and_motion": "O 100%"}, {"frequency_cm-1": 337, "symmetry": "Eu", "allowed_in": "infrared", "gruneisen_parameter": 1.44, "slope_cm-1_per_GPa": 3.0, "kinetic_energy_and_motion": "O 82%, Ni 18%"}, {"frequency_cm-1": 434, "symmetry": "A1g", "allowed_in": "Raman", "gruneisen_parameter": 1.54, "slope_cm-1_per_GPa": 4.2, "kinetic_energy_and_motion": "O 100%; stretches Ni–O"}, {"frequency_cm-1": 501, "symmetry": "A2u", "allowed_in": "infrared", "gruneisen_parameter": 1.03, "slope_cm-1_per_GPa": 3.2, "kinetic_energy_and_motion": "O 99%"}, {"frequency_cm-1": 670, "symmetry": "Eu", "allowed_in": "infrared", "gruneisen_parameter": 1.97, "slope_cm-1_per_GPa": 8.3, "kinetic_energy_and_motion": "O 85%, Ni 15%; stretches Ni–O"}], "bulk_modulus_GPa": 159, "percent_change_of_axes_for_1_percent_of_volume": {"a": 0.36, "c": 0.27}}, "structure": {"cell": {"a": 3.887, "c": 12.508}, "sites": [["La", "4e", 0, 0, 0.3637], ["Ni", "2a", 0, 0, 0], ["O", "4c", 0, 0.5, 0], ["O", "4e", 0, 0, 0.1775]], "relaxed_in": "r²SCAN+U (U = 2.4 eV on Ni)", "starting_structure": "a calculated one from the Materials Project"}, "ground_state": {"method": "r²SCAN+U", "program": "dft", "energy_above_hull_meV_per_atom": 16, "magnetic_order": "antiferromagnetic"}, "notes_on_the_results": {"notes": ["Those differ slightly, which adds to the error of any difference between the runs, and can by itself fail a check.", "Its harmonic spectrum, by frozen waves, has a mode of 100i cm⁻¹ at q = (1/2, 1/2, 0), so the crystal may distort at 0 K, and all of this is for the undistorted structure.", "The remaining notes are on the crystal's structure and ground state.", "Another structure of this formula, a measured one (COD 1006044) in space group Cmce, lies 6 meV per atom below the crystal."]}, "run_times": {"this_property": ["r²SCAN+U relaxation in a fixed cell, 6 runs (14 atoms, 200 k-points, spin-polarised): from 13 s (3 steps) to 21 s (4 steps) on 16 vCPUs (AMD EPYC), summing to 99 s.", "r²SCAN+U finite-difference Γ-point phonons with their ground state, 2 runs (14 atoms, 96 k-points, spin-polarised): 1.8 to 2.0 min each on 16 vCPUs (AMD EPYC).", "r²SCAN+U finite-difference Γ-point phonons with their ground state (14 atoms, 96 k-points, spin-polarised): 8.3 min on 16 vCPUs (AMD EPYC).", "Together these used 3.7 vCPU-hours."]}}